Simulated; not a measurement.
{"formula": "La8RhIrPt2", "space_group": "P2/m", "property": "relaxed structure and formation energy", "method": {"name": "r²SCAN", "program": "our DFT code", "known_error": "On alloys and other crystals with few anions or none in our tests, it missed measured formation enthalpies by 0.05 eV per atom and volumes by 1.5% on average. Its competing phases and elements may have used any of our builds. Put on one zero, their energies agreed within 0.13 meV per atom in nine of ten, but about one magnetic run in fifty ended in another state."}, "notes": ["A learned potential took the relaxation's first steps, and DFT finished it. No distortion of lower symmetry was looked for, except any that an order of spins or orbitals brings, so the crystal may be unstable against one.", "The values with spin–orbit coupling rest on a further run, with no atom moved. All the others leave it out. In our tests on six compounds, our DFT code and VASP differed by 0.01 eV per atom on average in the coupling's effect on the formation energy.", "The hull is built from a list of measured and predicted phases of these elements, in the same method. Most of those were relaxed by a learned potential and then loosely by DFT, which in a few left the potential's cell as it was.", "In our tests the cohesive energies of 22 transition metals missed by 0.4 eV per atom on average, and a compound carries its elements' errors in proportion.", "The states at the Fermi level are averaged over about 0.1 eV.", "A label such as La1 counts that element's sites, in the structure's order.", "The formation energy is relative to double hcp La, fcc Rh, fcc Ir and fcc Pt.", "Our list of phases has no other structure of this formula, so none was compared."], "values": {"formation_energy_eV_per_atom": -0.732, "energy_above_hull_meV_per_atom": 52, "cohesive_energy_eV_per_atom": 5.35, "band_gap_eV": 0.0, "states_at_fermi_level_per_eV_per_atom": 0.76, "unenhanced_sommerfeld_coefficient_mJ_per_K2_per_mol_of_atoms": 1.79, "density_g_per_cm3": 7.49, "volume_Å3_per_atom": 33.2, "magnetic_order": "none", "formation_energy_with_spin_orbit_eV_per_atom": -0.716, "band_gap_with_spin_orbit_eV": 0.0, "states_at_fermi_level_with_spin_orbit_per_eV_per_atom": 0.76, "dimensions_of_bonding": 3, "is_polar": false, "nearest_neighbours_Å": {"La–Ir": 2.85, "La–Rh": 2.85, "La–Pt": 2.89}, "neighbours": {"La1": "2 Pt at 2.89 Å, 1 Rh at 2.98 Å and 6 La at 3.79 to 3.97 Å", "La2": "2 Pt at 2.90 Å, 1 Ir at 2.97 Å and 6 La at 3.81 to 3.95 Å", "La3": "1 Ir at 2.85 Å, 1 Rh at 2.85 Å, 1 Pt at 3.12 Å and 5 La at 3.67 to 3.97 Å", "Rh": "6 La (4 at 2.85 and 2 at 2.98 Å) [octahedron, angles 80 to 100°]", "Ir": "6 La (4 at 2.85 and 2 at 2.97 Å) [octahedron, angles 80 to 100°]", "Pt": "6 La (2 at 2.89, 2 at 2.90 and 2 at 3.12 Å) [octahedron, angles 81 to 100°]"}, "lowest_mixture_of_other_formulas": [{"formula": "La7Pt3", "space_group": "P6_3mc", "share_of_atoms": 0.37, "formation_energy_eV_per_atom": -0.844, "structure_is_from": "the Materials Project"}, {"formula": "La7Ir3", "space_group": "P6_3mc", "share_of_atoms": 0.278, "formation_energy_eV_per_atom": -0.635, "structure_is_from": "the Materials Project"}, {"formula": "La5Rh3", "space_group": "P-1", "share_of_atoms": 0.222, "formation_energy_eV_per_atom": -0.67, "structure_is_from": "Alexandria"}, {"formula": "La4Pt3", "space_group": "R-3c", "share_of_atoms": 0.13, "formation_energy_eV_per_atom": -1.126, "structure_is_from": "Alexandria"}], "energy_above_that_mixture_meV_per_atom": 52}, "structure": {"cell": {"a": 6.531, "b": 8.722, "c": 6.998, "beta": 91.87}, "sites": [["La", "2m", 0.3779, 0, 0.2502], ["La", "2n", 0.3753, 0.5, 0.2505], ["La", "4o", 0.13, 0.2501, 0.7711], ["Rh", "1a", 0, 0, 0], ["Ir", "1b", 0, 0.5, 0], ["Pt", "2l", 0.5, 0.2496, 0.5]], "relaxed_in": "r²SCAN", "before_relaxation": {"source": "a calculated one from the Alexandria database", "space_group": "P2/m", "cell": {"a": 6.823, "b": 8.57, "c": 6.938, "beta": 91.24}, "sites": [["La", "2m", 0.3528, 0, 0.2507], ["La", "2n", 0.3511, 0.5, 0.2505], ["La", "4o", 0.1504, 0.2503, 0.7696], ["Rh", "1a", 0, 0, 0], ["Ir", "1b", 0, 0.5, 0], ["Pt", "2l", 0.5, 0.2496, 0.5]]}}, "notes_on_the_results": {"notes": ["No lower state came from starting with parallel or opposed spins."]}, "run_times": {"relaxation_and_ground_state": ["The learned potential PET-MAD, first guess at the structure, which DFT may not use (12 atoms): 12 s on 4 vCPUs (Intel Xeon).", "Our DFT code, r²SCAN single point, 2 runs (12 atoms): 22 s (90 k-points, light settings) and 2.6 min (36 k-points, spin-polarised) on 4 vCPUs (AMD EPYC).", "Our DFT code, r²SCAN single point, 10 runs (12 atoms): from 16 s (224 k-points) to 34 s (90 k-points, spin-polarised, light settings) on 16 vCPUs (AMD EPYC), summing to 3.7 min.", "Our DFT code, r²SCAN relaxation (12 atoms, 96 k-points, 10 steps): 46 s on 16 vCPUs (AMD EPYC).", "Our DFT code, r²SCAN single point with band energies (12 atoms, 108 k-points, bands at 180 k-points): 27 s on 16 vCPUs (AMD EPYC).", "Our DFT code, r²SCAN single point with density of states (12 atoms, 54 k-points, 432-point k-mesh for the density of states): 18 s on 16 vCPUs (AMD EPYC).", "Our DFT code, r²SCAN+SOC single point with density of states (12 atoms, 54 k-points, 432-point k-mesh for the density of states): 97 s on 16 vCPUs (AMD EPYC).", "Together these used 2.0 vCPU-hours."]}}